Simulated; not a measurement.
{"formula": "InGeSbO6", "space_group": "P4_2nm", "property": "electronic permittivity and Born charges", "method": {"name": "HSE06 perturbation theory, with the ions held, on the structure from r²SCAN", "program": "dft", "known_error": "In our tests of HSE06 on 19 crystals without moments, the electronic permittivity was typically 2% from the measured one, and at worst 35% too low."}, "notes": ["The indices and the reflectance, at normal incidence, hold well below the gap and above the vibrations, and the polarisability is by Clausius and Mossotti's relation. A single permittivity is a mean over directions, and the single index and the reflectance follow from the mean electronic permittivity. The principal indices are listed lowest first, and the birefringence is their spread.", "Tensors have x along a and y in the plane of a and b, and a Born tensor is that of the atom at its site's listed position, with a row for each direction of the field. An element's sites are numbered in the structure's order.", "The structure's stability wasn't tested in HSE06.", "The values leave out spin–orbit coupling.", "The remaining notes are on the crystal's structure and ground state.", "The gap of an oxide of Zn, Cd, In or tetravalent Sn in r²SCAN is often half the real one."], "caution": "Some of these results are doubtful; see the notes after them.", "values": {"electronic_permittivity": 3.98, "refractive_index": 2.0, "principal_refractive_indices": [1.967, 1.967, 2.052], "birefringence": 0.085, "reflectance_below_the_gap": 0.11, "electronic_polarisability_Å3_per_formula_unit": 12.0, "electronic_permittivity_tensor": [[3.87, 0, 0], [0, 3.87, 0], [0, 0, 4.21]], "born_charges_e": [{"site": "In", "mean": 3.48, "tensor": [[3.36, -0.32, 0], [-0.32, 3.36, 0], [0, 0, 3.72]]}, {"site": "Ge", "mean": 4.43, "tensor": [[4.34, -0.55, 0], [-0.55, 4.34, 0], [0, 0, 4.61]]}, {"site": "Sb", "mean": 4.94, "tensor": [[4.85, -0.55, 0], [-0.55, 4.85, 0], [0, 0, 5.13]]}, {"site": "O1", "mean": -2.1, "tensor": [[-1.9, -0.54, 0], [-0.54, -1.9, 0], [-0.03, -0.03, -2.51]]}, {"site": "O2", "mean": -2.19, "tensor": [[-2.23, -0.86, 0.22], [-0.86, -2.23, 0.22], [0.13, 0.13, -2.11]]}, {"site": "O3", "mean": -2.13, "tensor": [[-2.15, -0.83, -0.19], [-0.83, -2.15, -0.19], [-0.15, -0.15, -2.11]]}]}, "structure": {"cell": {"a": 4.662, "c": 9.251}, "sites": [["In", "2a", 0, 0, 0], ["Ge", "2a", 0, 0, 0.332], ["Sb", "2a", 0, 0, 0.667], ["O", "4c", 0.1801, 0.1801, 0.4937], ["O", "4c", 0.1976, 0.1976, 0.1817], ["O", "4c", 0.2089, 0.2089, 0.8224]], "relaxed_in": "r²SCAN", "starting_structure": "a calculated one from the Alexandria database"}, "ground_state": {"method": "r²SCAN", "program": "dft", "energy_above_hull_meV_per_atom": 46, "magnetic_order": "none"}, "notes_on_the_results": {"notes": ["Those differ slightly, which adds to the error of any difference between the runs, and can by itself fail a check.", "The field's k-mesh was a little too coarse. So HSE06's response is corrected by two thirds of the change that r²SCAN shows from that mesh to a converged one, since HSE06's electronic permittivity changed by about that share in our tests. Uncorrected, the mean electronic permittivity is 3.96."]}, "run_times": {"this_property": ["HSE06 single point (18 atoms, 32 k-points): 13 s on 16 vCPUs (AMD EPYC).", "HSE06 DFPT permittivity and Born charges with their ground state (18 atoms, 32 k-points): 8.8 min on 16 vCPUs (AMD EPYC).", "r²SCAN DFPT permittivity and Born charges with their ground state (18 atoms, 32 k-points): 42 s on 16 vCPUs (AMD EPYC).", "r²SCAN DFPT permittivity and Born charges with their ground state (18 atoms, 64 k-points, further k-points of its own for the field's response): 31 s on 16 vCPUs (AMD EPYC).", "Together these used 2.7 vCPU-hours."]}}